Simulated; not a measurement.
{"formula": "MnTi3O8", "space_group": "P6_3mc", "property": "effective masses", "method": {"name": "r²SCAN+U without spin–orbit coupling or phonons, as the bare bands' conductivity masses, averaged over each edge's carriers at 300 K", "program": "The DFT code and BoltzTraP2 26.3.1"}, "notes": ["A carrier's mass is the harmonic mean over directions.", "The distance to the next band is the least at one k-point, among the states within 0.1 eV of the edge.", "A density-of-states mass is that of one band with both spins which would hold as many carriers.", "The moments are held in their order, which a real crystal may have lost at 300 K. Another order, even of nearly the same energy, can halve or double a heavy mass.", "These masses can depend strongly on the U, and with the same U two codes differed by a quarter in one of our tests. Real carriers in such a crystal may hop as small polarons, which are left out.", "Coordinates of k are in the reciprocal axes of the conventional cell.", "The remaining notes are on the crystal's structure and ground state.", "In our tests on oxides, the gap in r²SCAN with a U missed measured ones by 0.5 eV on average, and was about as often too wide as too narrow.", "r²SCAN+U can choose the wrong magnetic order, or give one to a crystal that really has none."], "caution": "Some of these results are doubtful; see the notes after them.", "structure": {"cell": {"a": 5.908, "c": 8.728}, "sites": [["Mn", "2b", "1/3", "2/3", 0], ["Ti", "6c", 0.1667, 0.8333, 0.2766], ["O", "2a", 0, 0, 0.1702], ["O", "2b", "1/3", "2/3", 0.3876], ["O", "6c", 0.1738, 0.8262, 0.8774], ["O", "6c", 0.4726, 0.5274, 0.1381]], "relaxed_in": "r²SCAN+U (U = 1.7 eV on Mn and 1.4 eV on Ti)", "starting_structure": "a calculated one from the Alexandria database"}, "values": {"electron_mass_mₑ": 6.0, "electron_masses_by_direction_mₑ": {"in the ab plane": 7.2, "along c": 4.4}, "electron_density_of_states_mass_mₑ": 8.8, "effective_density_of_conduction_states_at_300_K_per_cm3": 6.5e+20, "conduction_bottom_at": "near k = (0.1, 0.05, 0)", "distance_to_the_next_conduction_band_of_its_spin_eV": 0.0, "distance_to_the_conduction_bottom_of_the_other_spin_eV": 0.41, "hole_mass_mₑ": 5.1, "hole_masses_by_direction_mₑ": {"in the ab plane": 6.7, "along c": 3.5}, "hole_density_of_states_mass_mₑ": 5.8, "effective_density_of_valence_states_at_300_K_per_cm3": 3.5e+20, "valence_top_at": "M", "distance_to_the_next_valence_band_of_its_spin_eV": 0.0, "distance_to_the_valence_top_of_the_other_spin_eV": 0.14}, "ground_state": {"method": "r²SCAN+U", "program": "dft", "energy_above_hull_meV_per_atom": 101, "magnetic_order": "ferromagnetic"}, "notes_on_the_results": {"notes": ["HSE06 puts the conduction bottom at Γ, so the electrons' masses may differ from these.", "HSE06 puts the valence top at Γ, so the holes' masses may differ from these."], "on_the_method": {"known_error": "We have no test on magnets or on bands as narrow as its electrons' and holes', whose masses depend strongly on the functional and the U, and whose real carriers often hop as small polarons."}}, "run_times": {"this_property": ["r²SCAN+U single point with band energies, 6 runs (24 atoms, 240 k-points, spin-polarised): from 20 s (bands at 1 k-point) to 2.3 min (bands at 320 k-points) on 16 vCPUs, summing to 7.7 min.", "BoltzTraP2, band interpolation and Boltzmann transport (24 atoms, 19 bands, 247 irreducible k-points): 8 s on 4 vCPUs (AMD EPYC).", "Together these used 2.1 vCPU-hours."]}}